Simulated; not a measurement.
{"material": "Hf0.5Zr0.5O2 with Ca on 6.25% of the cation sites and compensating vacancies on 3.12% of the O sites, as a (111) film at 0% biaxial strain", "wanted": "its permittivity, stiffness and piezoelectric constants", "series": ["Hf0.5Zr0.5O2 with n Ca on cation sites and n anion vacancies, in a cell of 32 formula units, as a (111) film at 0% strain: the number n changes", "Hf0.5Zr0.5O2 with 2 X on cation sites and 2 anion vacancies, in a cell of 32 formula units, as a (111) film at 0% strain: the element X changes", "Fluorite oxides with 2 Ca on cation sites and 2 anion vacancies, in a cell of 32 formula units, as a (111) film at 0% strain: the host changes", "Hf0.5Zr0.5O2 with 2 Ca on cation sites and 2 anion vacancies, in a cell of 32 formula units, as a (111) film: the strain changes"], "method": "Plane-wave PAW DFT in our DFT code, at 0 K, in a neutral periodic cell of 32 formula units, Hf15Zr15Ca2O62, with a smooth cutoff centred at 570 eV (510 in HSE06). Structures were searched with the learned potential PET-MAD, and relaxed on the forces of r²SCAN+rVV10. The cations are in one fixed quasi-random arrangement. Vacancies and guest anions are on the lowest sites that a search of each stress-free phase found. The search for the tetragonal phase leans against forms in which Hf and Zr lose their eighth bond, so such a form can lie lower. The film is a bulk cell with no surfaces, whose plane is held at this strain from the same composition's stress-free polar phase (positive is tensile). It can stretch and shear out of that plane. The other phases are clamped to that plane, each in the lowest of the orientations that fit it best. One that wasn't found may last in an orientation that fits less well. Values in r²SCAN, PBEsol and LDA are each relaxed again in that functional, on its own lattice. Gaps are between the last filled and the first empty level on four k-points that include Γ, after a search for lower electronic states, and HSE06's are on the r²SCAN+rVV10 structures. Optical permittivities and Born charges are by perturbation theory, on k-points that our DFT code refines. The ions' harmonic response, the stiffness and the Berry phases are by finite differences on the k-point (¼, ¼, ¼).", "definitions": "Permittivities are relative and at fixed strain, stiffnesses are at fixed field, and piezoelectric constants are the proper ones. All are those of one domain, with no part from moving walls, hopping defects or a change of phase. Axes 1, 2 and 3 are x, y and z, which lie along or near each cell's a, b and c. In the polar phase a is the long axis, and c points along the polarisation as counted from the fluorite structure. The tetragonal phase has a cell like the fluorite's, and its fourfold axis is that of its largest shift, which is usually a. d33f is along the normal of the film, with the plane across it clamped. A mean is a third of the trace. Stiffnesses are the slopes of the stress in the strained state, and C13 is that of σ3. The effective polar frequency is that at which one vibration with all the Born charges' strength would give the ions' part of the permittivity. The shifts are means along axis 3, for a field or a strain along it, and linearity is tested only there. Coordinations are Hoppe's effective ones.", "known_errors": ["Mean errors of r²SCAN+rVV10 against measurements at room temperature, with marks that were set beforehand: monoclinic and polar fluorites' static permittivity, 17% on 4 values (mark 25%); bulk yttria-stabilised zirconia's static permittivity, 21% on 4 values (mark 20%) and 44% on 1 change with doping, which misses; doped tetragonal and cubic films' static permittivity, 41% on 6 values (mark 25%), which misses; yttria-stabilised zirconia's optical permittivity, 9% on 1 value (mark 10%).", "For HfO2 and its alloys alone, the sizes were off by these amounts: static permittivity −31 to +145% (8 values).", "For ZrO2 and its alloys alone, the sizes were off by these amounts: static permittivity −11 to +27% (6 values); optical permittivity +9% (1 value).", "Laboratories differ by up to about half on these permittivities. Stiffnesses, piezoelectric constants, strained films and uncompensated vacancies weren't checked against measurements.", "Against denser k-meshes, in one or two doped cells, the semilocal permittivities, stiffnesses and e33 moved by 0.2% at most, and the shears' e by under 2%, but the one k-point splits tetragonal HfO2's two equal principal values by up to 6%.", "In 16 polar cells VASP, along our DFT code's patterns of shifts, differed on average by 2.9% in the ions' part of ε33, 3.7% in e33 and 0.6% in C33.", "In 3 doped hafnias, the standard deviation between two or three quasi-random arrangements was 0 to 2% in the monoclinic phase's mean static permittivity, 1 to 5% in the polar one's, 18 to 39% in the tetragonal one's and 7 to 43% in e33.", "In 5 doped zirconias, the standard deviation between two or three quasi-random arrangements was 0 to 1% in the monoclinic phase's mean static permittivity, 1 to 10% in the polar one's, 2 to 7% in the tetragonal one's and 3 to 32% in e33."], "doubts": ["Some of these results are doubtful; see the notes after them."], "phases": {"polar orthorhombic (Pca2₁)": {"mean_static_permittivity": {"r²SCAN+rVV10": 22.8, "r²SCAN": 23.5, "PBEsol": 24.1, "LDA": 23.0}, "static_permittivity_normal_to_the_film": {"r²SCAN+rVV10": 23.3, "r²SCAN": 23.9, "PBEsol": 24.5, "LDA": 23.5}, "static_permittivity_11_22_33": {"r²SCAN+rVV10": [19.9, 23.3, 25.3], "r²SCAN": [20.5, 24.2, 25.8], "PBEsol": [21.1, 25.1, 26.1], "LDA": [20.0, 23.6, 25.3]}, "mean_optical_permittivity": {"r²SCAN+rVV10": 4.76, "r²SCAN": 4.73, "PBEsol": 5.17, "LDA": 5.18}, "e33_C_per_m2": {"r²SCAN+rVV10": -1.16, "r²SCAN": -0.97, "PBEsol": -1.05, "LDA": -1.24}, "e31_C_per_m2": {"r²SCAN+rVV10": -0.87, "r²SCAN": -1.12, "PBEsol": -0.86, "LDA": -0.39}, "e32_C_per_m2": {"r²SCAN+rVV10": -1.54, "r²SCAN": -1.49, "PBEsol": -1.44, "LDA": -1.44}, "e15_C_per_m2": {"r²SCAN+rVV10": -0.13, "r²SCAN": -0.19, "PBEsol": -0.14, "LDA": -0.03}, "e24_C_per_m2": {"r²SCAN+rVV10": 0.61, "r²SCAN": 0.6, "PBEsol": 0.64, "LDA": 0.69}, "d33f_pm_per_V": {"r²SCAN+rVV10": -1.71, "r²SCAN": -1.88, "PBEsol": -1.62, "LDA": -1.04}, "C11_C22_C33_GPa": {"r²SCAN+rVV10": [359, 372, 377], "r²SCAN": [342, 371, 378], "PBEsol": [344, 358, 363], "LDA": [372, 378, 380]}, "C23_C13_C12_GPa": {"r²SCAN+rVV10": [127, 118, 147], "r²SCAN": [126, 110, 137], "PBEsol": [125, 116, 142], "LDA": [135, 134, 162]}, "C44_C55_C66_GPa": {"r²SCAN+rVV10": [84, 77, 108], "r²SCAN": [82, 72, 104], "PBEsol": [78, 72, 102], "LDA": [82, 78, 110]}, "gap_eV": {"r²SCAN+rVV10": 3.95, "r²SCAN": 4.03, "PBEsol": 3.55, "LDA": 3.52, "HSE06": 5.1}, "lattice_constants_A": {"r²SCAN+rVV10": [5.252, 5.048, 5.107], "r²SCAN": [5.267, 5.059, 5.122], "PBEsol": [5.243, 5.042, 5.101], "LDA": [5.196, 5.005, 5.059]}, "what_explains_them_in_r²SCAN+rVV10": {"volume_per_cation_site_A3": 33.85, "density_g_per_cm3": 7.846, "by_element": {"Ca": {"coordination": 5.9, "bond_A": 2.309, "bader_charge_e": 1.58, "mean_born_charge_e": 2.54, "shift_against_O_pm_per_MV_per_cm": 0.98, "shift_against_O_pm_per_percent_of_strain": -1.69}, "Hf": {"coordination": 6.6, "bond_A": 2.125, "bader_charge_e": 2.72, "mean_born_charge_e": 5.18, "shift_against_O_pm_per_MV_per_cm": 0.84, "shift_against_O_pm_per_percent_of_strain": -0.9}, "Zr": {"coordination": 6.5, "bond_A": 2.139, "bader_charge_e": 2.68, "mean_born_charge_e": 5.27, "shift_against_O_pm_per_MV_per_cm": 0.93, "shift_against_O_pm_per_percent_of_strain": -0.9}, "O": {"coordination": 3.4, "bond_A": 2.136, "bader_charge_e": -1.36, "mean_born_charge_e": -2.61}}, "mean_stress_in_the_plane_GPa": 0.1, "anions'_mean_polar_shift_A": 0.264, "vacancies'_and_guest_anions'_sites": [{"what": "anion vacancy", "bonded_sites": ["Ca", "Hf", "Zr"], "nearest_dopant_A": 2.0, "nearest_vacancy_A": 6.9}, {"what": "anion vacancy", "bonded_sites": ["Ca", "Hf", "Zr"], "nearest_dopant_A": 2.0, "nearest_vacancy_A": 6.9}], "effective_polar_frequency_per_cm": 300, "ions'_part_of_the_permittivity_33": {"linear": 20.6, "between fields of ±1 MV/cm": 20.6}, "with_the_ions_clamped": {"e33_C_per_m2": 0.55, "C33_GPa": 420}, "ions'_part_of_e33_C_per_m2": {"linear": -1.71, "between strains of ±0.5%": -1.71}}}, "tetragonal (P4₂/nmc)": {"orientation": "It has its fourfold axis at about 55° to the film's normal.", "mean_static_permittivity": {"r²SCAN+rVV10": 37.9, "r²SCAN": 33.1, "PBEsol": 37.2, "LDA": 34.0}, "static_permittivity_normal_to_the_film": {"r²SCAN+rVV10": 31.4, "r²SCAN": 33.0, "PBEsol": 31.9, "LDA": 29.2}, "static_permittivity's_principal_values": {"r²SCAN+rVV10": [27.0, 32.8, 53.7], "r²SCAN": [27.3, 35.0, 37.1], "PBEsol": [28.4, 33.1, 50.2], "LDA": [26.8, 29.8, 45.4]}, "mean_optical_permittivity": {"r²SCAN+rVV10": 4.79, "r²SCAN": 4.76, "PBEsol": 5.21, "LDA": 5.22}, "gap_eV": {"r²SCAN+rVV10": 4.43, "r²SCAN": 4.34, "PBEsol": 3.94, "LDA": 3.96, "HSE06": 5.59}, "lattice_constants_A": {"r²SCAN+rVV10": [5.18, 5.093, 5.104], "r²SCAN": [5.192, 5.11, 5.122], "PBEsol": [5.171, 5.086, 5.097], "LDA": [5.119, 5.043, 5.055]}, "share_of_Hf_and_Zr_with_eight_bonds_of_those_that_vacancies_allow": {"r²SCAN+rVV10": 0.53, "r²SCAN": 0.44, "PBEsol": 0.44, "LDA": 0.49}, "what_explains_them_in_r²SCAN+rVV10": {"angles_deg": [89.5, 90.9, 90.3], "volume_per_cation_site_A3": 33.66, "density_g_per_cm3": 7.891, "by_element": {"Ca": {"coordination": 6.7, "bond_A": 2.361, "bader_charge_e": 1.6, "mean_born_charge_e": 2.53, "shift_against_O_pm_per_MV_per_cm": 0.96}, "Hf": {"coordination": 6.5, "bond_A": 2.125, "bader_charge_e": 2.73, "mean_born_charge_e": 5.21, "shift_against_O_pm_per_MV_per_cm": 1.38}, "Zr": {"coordination": 6.8, "bond_A": 2.16, "bader_charge_e": 2.69, "mean_born_charge_e": 5.33, "shift_against_O_pm_per_MV_per_cm": 1.91}, "O": {"coordination": 3.4, "bond_A": 2.15, "bader_charge_e": -1.36, "mean_born_charge_e": -2.63}}, "mean_stress_in_the_plane_GPa": 1.1, "anions'_mean_tetragonal_shift_along_a_b_c_A": [0.22, 0.03, 0.07], "vacancies'_and_guest_anions'_sites": [{"what": "anion vacancy", "bonded_sites": ["Ca", "Hf", "Zr", "Zr"], "nearest_dopant_A": 2.1, "nearest_vacancy_A": 3.3}, {"what": "anion vacancy", "bonded_sites": ["Ca", "Hf", "Hf", "Zr"], "nearest_dopant_A": 2.1, "nearest_vacancy_A": 3.3}], "effective_polar_frequency_per_cm": 223, "ions'_part_of_the_permittivity_33": {"linear": 43.2, "between fields of ±1 MV/cm": 40.3}}}, "monoclinic (P2₁/c)": {"orientation": "It has its long axis (when stress-free) at about 55° to the film's normal, its twofold axis at about 55° to the film's normal and the normal within its acute angle.", "mean_static_permittivity": {"r²SCAN+rVV10": 23.3, "r²SCAN": 23.2, "PBEsol": 24.0}, "static_permittivity_normal_to_the_film": {"r²SCAN+rVV10": 21.0, "r²SCAN": 20.8, "PBEsol": 21.8}, "static_permittivity's_principal_values": {"r²SCAN+rVV10": [16.6, 22.4, 30.7], "r²SCAN": [16.7, 22.6, 30.1], "PBEsol": [17.4, 23.2, 31.3]}, "mean_optical_permittivity": {"r²SCAN+rVV10": 4.6, "r²SCAN": 4.57, "PBEsol": 4.99}, "gap_eV": {"r²SCAN+rVV10": 4.13, "r²SCAN": 4.21, "PBEsol": 3.73, "HSE06": 5.25}, "lattice_constants_A": {"r²SCAN+rVV10": [5.095, 5.176, 5.39], "r²SCAN": [5.105, 5.191, 5.417], "PBEsol": [5.089, 5.173, 5.39]}, "no_value": {"LDA": "It relaxed to a structure nearer to the tetragonal phase. It ended 0.22 Å rms from the pure tetragonal phase, with 0 atoms over 0.7 Å from its sites, and 16% of the way to the antipolar phase."}, "what_explains_them_in_r²SCAN+rVV10": {"angles_deg": [85.5, 88.6, 90.4], "volume_per_cation_site_A3": 35.42, "density_g_per_cm3": 7.499, "by_element": {"Ca": {"coordination": 5.8, "bond_A": 2.303, "bader_charge_e": 1.59, "mean_born_charge_e": 2.57, "shift_against_O_pm_per_MV_per_cm": 0.5}, "Hf": {"coordination": 6.1, "bond_A": 2.11, "bader_charge_e": 2.72, "mean_born_charge_e": 5.17, "shift_against_O_pm_per_MV_per_cm": 0.57}, "Zr": {"coordination": 6.1, "bond_A": 2.128, "bader_charge_e": 2.68, "mean_born_charge_e": 5.22, "shift_against_O_pm_per_MV_per_cm": 0.53}, "O": {"coordination": 3.2, "bond_A": 2.127, "bader_charge_e": -1.36, "mean_born_charge_e": -2.6}}, "mean_stress_in_the_plane_GPa": 2.9, "vacancies'_and_guest_anions'_sites": [{"what": "anion vacancy", "bonded_sites": ["Ca", "Hf", "Zr"], "nearest_dopant_A": 2.1, "nearest_vacancy_A": 7.4}, {"what": "anion vacancy", "bonded_sites": ["Ca", "Hf", "Zr"], "nearest_dopant_A": 2.1, "nearest_vacancy_A": 7.4}], "effective_polar_frequency_per_cm": 291, "ions'_part_of_the_permittivity_33": {"linear": 13.1, "between fields of ±1 MV/cm": 13.1}}}}, "r²SCAN+rVV10_structure_of_the_polar_phase": {"cell_A": [[10.504, 0.005, 0.007], [-0.01, 10.095, 0.007], [-0.01, 0.005, 10.214]], "fractional_positions": {"Ca": "0.9884 0.9937 0.9905; 0.7623 0.4898 0.7457", "Hf": "0.9825 0.9889 0.5043; 0.0185 0.7580 0.2502; 0.9804 0.4928 0.5023; 0.0122 0.2589 0.7476; 0.7346 0.7591 0.4974; 0.7319 0.2572 0.5029; 0.4990 0.7636 0.7387; 0.5150 0.7588 0.2496; 0.4918 0.4922 0.0023; 0.4863 0.4874 0.5024; 0.5189 0.2582 0.7507; 0.2641 0.9885 0.2511; 0.2337 0.7569 0.0006; 0.2310 0.7580 0.4988; 0.2525 0.2633 0.9901", "Zr": "0.0148 0.7540 0.7514; 0.9853 0.4860 0.9959; 0.0088 0.2661 0.2665; 0.7657 0.9868 0.7465; 0.7698 0.9946 0.2540; 0.7430 0.7668 0.0179; 0.7660 0.4938 0.2509; 0.7358 0.2566 0.0021; 0.4848 0.9893 0.9967; 0.4828 0.9928 0.4984; 0.5164 0.2579 0.2512; 0.2557 0.9907 0.7542; 0.2664 0.4914 0.7458; 0.2672 0.4920 0.2471; 0.2345 0.2555 0.4983", "O": "0.8564 0.8444 0.8706; 0.8815 0.8490 0.6233; 0.8690 0.8554 0.3775; 0.8796 0.8473 0.1338; 0.9382 0.5900 0.8269; 0.8218 0.5936 0.5526; 0.9368 0.5874 0.3155; 0.8136 0.5854 0.0615; 0.8792 0.3352 0.8826; 0.8844 0.3486 0.6203; 0.8642 0.3558 0.3782; 0.8878 0.3586 0.1310; 0.9285 0.0846 0.7898; 0.8104 0.0818 0.5589; 0.9371 0.0902 0.3239; 0.8234 0.1014 0.0856; 0.6121 0.8612 0.8745; 0.6275 0.8887 0.6251; 0.6139 0.8920 0.3753; 0.6333 0.9004 0.1267; 0.5765 0.6506 0.5839; 0.6837 0.6637 0.3172; 0.5721 0.6584 0.0736; 0.6134 0.3847 0.8808; 0.6246 0.3832 0.6204; 0.6173 0.3957 0.3753; 0.6363 0.3921 0.1271; 0.6739 0.1441 0.8308; 0.5675 0.1517 0.5774; 0.6804 0.1596 0.3253; 0.5620 0.1558 0.0745; 0.3625 0.8565 0.8722; 0.3758 0.8577 0.6214; 0.3651 0.8524 0.3726; 0.3866 0.8558 0.1218; 0.4551 0.5919 0.8238; 0.3260 0.5958 0.5739; 0.4344 0.5897 0.3207; 0.3197 0.5868 0.0688; 0.3716 0.3603 0.8702; 0.3832 0.3530 0.6230; 0.3658 0.3574 0.3729; 0.3889 0.3564 0.1217; 0.4223 0.0952 0.8261; 0.3142 0.0910 0.5748; 0.4291 0.0912 0.3234; 0.3047 0.0897 0.0728; 0.1206 0.8792 0.8707; 0.1306 0.8936 0.6228; 0.1159 0.8929 0.3770; 0.1398 0.8847 0.1304; 0.1915 0.6540 0.8228; 0.0733 0.6542 0.5734; 0.1856 0.6570 0.3240; 0.0740 0.6471 0.0785; 0.1250 0.3928 0.8738; 0.1346 0.3918 0.6249; 0.1156 0.3977 0.3753; 0.1337 0.3550 0.1212; 0.1656 0.1485 0.8453; 0.0681 0.1585 0.5680; 0.1790 0.1571 0.3161"}}, "notes_on_the_results": {"doubts": ["In every method the tetragonal cell has distorted with the cell's own period, and only 44 to 53% of the Hf and Zr that could have eight bonds keep them. That can halve its permittivity.", "In every method the monoclinic cell lies 30 to 33% of the way from the pure phase to the polar phase, so its permittivity can be far from an undistorted one's."]}, "run_times": ["one phase's search with PET-MAD, and its r²SCAN+rVV10 relaxations in our DFT code, 3 runs (94 atoms): 1,163 to 1,721 s each on 4 vCPUs (AMD EPYC).", "one phase's search with PET-MAD, and its r²SCAN+rVV10 relaxations in our DFT code, 3 runs (94 atoms): 2,036 to 2,954 s each on 8 vCPUs (AMD EPYC).", "one phase's r²SCAN+rVV10 relaxations in our DFT code as a clamped film, with starts and steps from PET-MAD, 3 runs (94 atoms): 154 to 525 s each on 8 vCPUs (AMD EPYC, Intel Xeon).", "r²SCAN+rVV10 relaxations and responses to fields and strains, for 3 phases, in our DFT code (94 atoms): 2,638 s on 16 vCPUs (AMD EPYC).", "the phases relaxed again in r²SCAN, in our DFT code, with steps from PET-MAD (94 atoms): 281 s on 8 vCPUs (Intel Xeon).", "r²SCAN relaxations and responses to fields and strains, for 3 phases, in our DFT code (94 atoms): 1,568 s on 16 vCPUs (AMD EPYC).", "the phases relaxed again in PBEsol, in our DFT code, with steps from PET-MAD (94 atoms): 169 s on 8 vCPUs (Intel Xeon).", "PBEsol relaxations and responses to fields and strains, for 3 phases, in our DFT code (94 atoms): 991 s on 16 vCPUs (AMD EPYC).", "the phases relaxed again in LDA, in our DFT code, with steps from PET-MAD (94 atoms): 315 s on 8 vCPUs (AMD EPYC).", "LDA relaxations and responses to fields and strains, for 2 phases, in our DFT code (94 atoms): 812 s on 16 vCPUs (AMD EPYC).", "HSE06 single points in our DFT code, with a search for lower electronic states (94 atoms): 29 s on one H100."]}